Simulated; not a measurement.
{"formula": "BiTeI", "space_group": "P3m1", "property": "the electronic permittivity and Born charges in a chosen functional, on the same structure", "method": {"name": "the electrons' response, starting from the crystal as relaxed in r²SCAN+rVV10", "program": "our DFT code", "settings": {"functional": "hse06"}, "run_in": "HSE06", "as_run": ["Our DFT code calculated the response to a field by perturbation theory in HSE06, on the structure from r²SCAN+rVV10."], "by_quantity": ["birefringence: HSE06, on the structure from r²SCAN+rVV10, of the electrons alone, at long wavelengths; in size", "electronic permittivity: HSE06, on the structure from r²SCAN+rVV10", "refractive index: HSE06, on the structure from r²SCAN+rVV10, of the electrons alone, at long wavelengths"], "in_general": "Perturbation theory in the chosen functional, with no U, gives the electrons' response to a uniform field, with local fields and exchange and correlation. The structure and magnetic order stay the ground state's, so a difference between functionals is the electrons' alone. Against about 20 crystals' measurements, the mean permittivity in PBEsol was typically 10% high, in r²SCAN 4% high and in HSE06 2% off, more at narrow gaps. Our DFT code, or in a repeat VASP, gives the permittivity and the Born charges, and our own scripts impose the crystal's symmetry and the charges' sum rule, and take square roots for the indices.", "caveats": ["It is sometimes given in P3, a subgroup of this structure's P3m1."]}, "notes": ["Our DFT code calculated the response to a field by perturbation theory in HSE06, on the structure from r²SCAN+rVV10."], "structure": {"cell": {"a": 4.357, "c": 7.012}, "sites": [["Bi", "1a", 0, 0, 0], ["Te", "1b", "1/3", "2/3", 0.2426], ["I", "1c", "2/3", "1/3", 0.7005]], "relaxed_in": "r²SCAN+rVV10", "starting_structure": "a calculated one from the Materials Project"}, "values": {"electronic_permittivity_in_HSE06": 10.23, "refractive_index_in_HSE06": 3.199, "birefringence_in_HSE06": 0.776}, "notes_on_the_results": {"notes": ["Electronic permittivity ε∞, with the ions held: 11.81 in the plane of a and b and 7.08 along c, with a mean of 10.23. Well below the gap and above the vibrations, the mean gives a refractive index of 3.199, and the birefringence is 0.776, with the lower index for a field along c.", "Born charges in e, as means over directions: Bi +4.33 (principal values +1.78, +5.61 and +5.61), Te −1.93 (principal values −2.85, −2.85 and −0.10), I −2.40 (principal values −2.76, −2.76 and −1.68)."]}, "run_times": {"this_calculation": ["Our DFT code, HSE06 single point (3 atoms, 48 k-points): 22 s on 16 vCPUs (Intel Xeon).", "Our DFT code, HSE06 DFPT permittivity and Born charges with their ground state (3 atoms, 48 k-points, 600-point k-mesh for the field's response in a reduced basis, 18-point k-mesh for the exact exchange in that response): 8.2 min on 32 vCPUs (Intel Xeon).", "Together these used 4.5 vCPU-hours."]}}